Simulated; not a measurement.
{"formula": "Ba3Nb2VO9", "space_group": "P-3m1", "property": "electronic permittivity and Born charges", "method": {"name": "HSE06 perturbation theory, with the ions held, on the structure from r²SCAN+U (U = 1 eV on V), in its magnetic order and averaged over that order's domains", "program": "dft", "known_error": "In our tests of HSE06 on 15 magnetic insulators, beside four in which it gave no value or didn't finish, the electronic permittivity was typically 6% from the measured one, and no crystal's mean error was much over 10%, except in two compounds of Eu, whose values were 20 and 51% too high."}, "notes": ["The indices and the reflectance, at normal incidence, hold well below the gap and above the vibrations, and the polarisability is by Clausius and Mossotti's relation. A single permittivity is a mean over directions, and the single index and the reflectance follow from the mean electronic permittivity. The principal indices are listed lowest first, and the birefringence is their spread.", "Tensors have x along a and y in the plane of a and b, and a Born tensor is that of the atom at its site's listed position, with a row for each direction of the field. An element's sites are numbered in the structure's order.", "The structure's stability wasn't tested in HSE06.", "The remaining notes are on the crystal's structure and ground state.", "In our tests on oxides, the gap in r²SCAN with a U missed measured ones by 0.5 eV on average, and was about as often too wide as too narrow.", "r²SCAN+U can choose the wrong magnetic order, or give one to a crystal that really has none."], "caution": "Some of these results are doubtful; see the notes after them.", "structure": {"cell": {"a": 5.777, "c": 7.09}, "sites": [["Ba", "1a", 0, 0, 0], ["Ba", "2d", "1/3", "2/3", 0.3345], ["Nb", "2d", "1/3", "2/3", 0.8228], ["V", "1b", 0, 0, 0.5], ["O", "3e", 0.5, 0, 0], ["O", "6i", 0.171, 0.829, 0.6732]], "relaxed_in": "r²SCAN+U (U = 1 eV on V)", "starting_structure": "a calculated one from the Alexandria database"}, "values": {"electronic_permittivity": 6.15, "refractive_index": 2.48, "principal_refractive_indices": [2.479, 2.479, 2.482], "birefringence": 0.003, "reflectance_below_the_gap": 0.181, "electronic_polarisability_Å3_per_formula_unit": 30.9, "electronic_permittivity_tensor": [[6.14, 0, 0], [0, 6.14, 0], [0, 0, 6.16]], "born_charges_e": [{"site": "Ba1", "mean": 2.85, "tensor": [[2.96, 0, 0], [0, 2.96, 0], [0, 0, 2.65]]}, {"site": "Ba2", "mean": 2.8, "tensor": [[2.76, 0, 0], [0, 2.76, 0], [0, 0, 2.87]]}, {"site": "Nb", "mean": 7.29, "tensor": [[7.39, 0, 0], [0, 7.39, 0], [0, 0, 7.08]]}, {"site": "V", "mean": 1.21, "tensor": [[1.34, 0, 0], [0, 1.34, 0], [0, 0, 0.97]]}, {"site": "O1", "mean": -3.18, "tensor": [[-1.93, 0, 0], [0, -4.14, -1.6], [0, -2.06, -3.47]]}, {"site": "O2", "mean": -2.45, "tensor": [[-3.0, 0.73, -0.88], [0.73, -2.16, 0.51], [-0.64, 0.37, -2.18]]}]}, "ground_state": {"method": "r²SCAN+U", "program": "dft", "energy_above_hull_meV_per_atom": 0, "magnetic_order": "antiferromagnetic"}, "notes_on_the_results": {"notes": ["Where the gap without exact exchange is narrow or closed, as it is here, HSE06's electronic permittivity can be far off.", "The remaining notes are on the crystal's structure and ground state.", "A non-collinear magnetic order, of which none was calculated, is likely to be lower."]}, "run_times": {"this_property": ["HSE06 single point (30 atoms, 18 k-points, spin-polarised): 31 s on 16 vCPUs (AMD EPYC).", "HSE06 DFPT permittivity and Born charges with their ground state (30 atoms, 18 k-points, further k-points of its own for the field's response, spin-polarised): 11 min on 32 vCPUs (AMD EPYC).", "Together these used 5.8 vCPU-hours."]}}